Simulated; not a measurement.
{"material": "amorphous SiO₂/largely crystalline HfO₂ with an oxide layer of 50% Bi and 50% Zr", "family": "dipole layers between amorphous silica and largely crystalline hafnia", "design": {"dopant": "Bi", "codopant": "Zr", "share": 50}, "added_cations_1e14_per_cm2": {"Bi": 3.63, "Zr": 3.63}, "method": "Learned potentials made this structure. NEP89 quenched the two films, and PET-MAD relaxed them, and then, with every mass set to 25 u, melted the middle of the stack at 5000 K, held it at 3200 K for 4.5 ps, cooled it to 1400 K in 9 ps and then to 100 K, and relaxed it. r²SCAN at 500 eV (PAW, Γ point, dipole correction) then relaxed it for up to 12 steps, towards 0.12 eV/Å. Atoms tagged 0 stayed where the potentials put them, and those tagged 2 moved as one body. The undoped stacks' and crystalline oxides' values were calculated beforehand in the DFT code, with the same PAW files. A threshold shift is the vacuum step of a blank, which is the same stack with a layer of HfO₂, less this stack's.", "check_against_measurements": "This method missed its check: for six elements, differences between mean shifts were 0.32 V off, where 0.25 was allowed and predicting no change gives 0.44. That supports a large change's direction, and not its size. The other quantities are unchecked. No measured shift was compared for Bi. No measured shift was compared for Zr.", "limits": "There is no silicon channel, gate metal or fixed charge, and the layer was put at the interface by hand. The potentials have no explicit long-range electrostatics. PET-MAD's energies favour large dipoles more than r²SCAN's do, so it probably exaggerates differences between layers. The slab's free faces can set its gap. The melt's height is fixed by an assumed volume for each oxide, which the added thickness mostly repeats.", "note": "This is one small glass. Its step scatters from glass to glass by 0.6 to 1.2 V, depending on the layer, so only the mean of many is a prediction. A state's shares are as the DFT code divides it among the atoms, and another division would give other shares.", "zero_of_the_shifts": "The blank only adds HfO₂ to HfO₂, which should shift nothing, yet its vacuum step lies 0.26 ± 0.05 V from that of the stack with no layer, for an unknown cause. So the zero of these shifts is unsure by about that much, and those from the blank were mostly more negative than the measured ones.", "threshold_shift_of_all_cells_V": {"mean": -0.333, "standard_error": 0.068, "cells": 127, "mean_from_the_stack_with_no_layer": -0.069}, "r2SCAN": {"vacuum_step_hafnia_less_silica_eV": -0.645, "slab_gap_eV": 3.452, "highest_filled_state_shares": {"O": 0.94, "Si": 0.0, "Hf": 0.05, "Bi": 0.02, "Zr": 0.0}, "lowest_empty_state_shares": {"O": 0.41, "Si": 0.01, "Hf": 0.21, "Bi": 0.24, "Zr": 0.14}, "threshold_shift_V": -0.88, "largest_force_left_eV_per_angstrom": 0.036, "dopants": {"Bi": {"effective_coordination_number": 3.39, "oxygen_bond_angstrom": 2.187, "share_of_its_oxygens_on_Si": 0.18, "share_of_its_oxygens_on_Hf": 0.45}, "Zr": {"effective_coordination_number": 5.61, "oxygen_bond_angstrom": 2.109, "share_of_its_oxygens_on_Si": 0.35, "share_of_its_oxygens_on_Hf": 0.55}}, "Si_O_Si_bridges": 43, "oxygens_on_one_Si": 9, "O_O_bonds": 0}, "structure_from_the_learned_potentials": {"cell_angstrom": [10.5, 10.5, 29.0], "elements": "O Si Si O O O Si O O O O Si O Si Si O Si Si O O O Si Si O O O O O O O O O Si O O O Si Si O O O Si O O O O Si O Si O Si O O O O Si O O Si Si O O Si Si O O Si O Si O O O Hf O O Hf O O Hf O O O Hf Hf Hf O O Hf O O Hf O O Hf O O O Hf O O O O O O Hf Hf O O O O O O O O O O O Hf Hf O O O O O O Hf Hf O O Hf O O Hf Hf Hf O O O O Hf O Hf Hf Hf O Bi O O Zr Zr Zr O O O O Bi O Bi O O Zr O O Bi O O", "tags": "1101111001111010111110111011011110010100000000110000011001111100100100001221221122211221221112221111111221112112122212211121221222112222211112211111111111111111111111", "positions_angstrom": [[2.792, 3.733, 12.163], [1.625, 7.999, 9.276], [0.545, 3.571, 8.665], [0.215, 3.291, 11.957], [10.096, 4.393, 9.696], [9.62, 1.715, 10.188], [5.185, 0.625, 12.005], [4.433, 6.752, 5.078], [5.133, 9.379, 5.574], [1.565, 9.594, 12.647], [4.85, 5.469, 9.317], [8.691, 4.987, 10.228], [5.711, 7.595, 12.294], [8.955, 9.348, 6.715], [6.523, 8.664, 11.402], [5.259, 4.156, 5.134], [9.605, 8.356, 11.156], [9.503, 1.969, 11.82], [2.946, 7.569, 12.761], [5.143, 1.014, 10.399], [8.112, 2.374, 12.401], [8.358, 6.497, 7.969], [2.872, 8.959, 11.874], [9.586, 4.036, 14.214], [1.939, 1.351, 11.49], [4.256, 7.725, 7.516], [8.71, 6.451, 9.52], [9.997, 8.178, 12.699], [6.817, 6.023, 7.892], [4.035, 9.984, 12.216], [6.529, 10.142, 12.21], [4.981, 1.844, 13.037], [5.929, 0.093, 9.294], [9.848, 2.943, 7.691], [9.446, 10.3, 7.929], [7.998, 8.059, 11.239], [4.066, 5.213, 5.512], [1.781, 2.939, 11.253], [5.896, 3.523, 7.545], [5.955, 1.586, 5.619], [10.474, 4.151, 5.402], [6.244, 3.152, 5.999], [1.408, 8.662, 7.752], [2.59, 8.597, 5.511], [10.284, 9.016, 5.79], [8.441, 7.936, 7.289], [10.11, 4.725, 12.838], [9.567, 9.839, 10.521], [6.064, 0.06, 6.233], [7.864, 3.404, 5.812], [1.165, 8.214, 6.219], [2.559, 4.74, 5.065], [1.379, 4.453, 7.568], [7.459, 0.602, 9.314], [1.702, 3.01, 9.64], [1.242, 4.994, 6.016], [0.971, 6.608, 6.048], [2.468, 6.616, 9.063], [1.344, 0.69, 12.836], [9.037, 0.366, 9.412], [5.905, 9.061, 9.92], [7.287, 4.281, 9.731], [9.262, 3.897, 6.477], [3.867, 6.323, 8.305], [2.593, 8.874, 10.283], [5.434, 0.229, 7.733], [4.122, 8.143, 5.918], [0.291, 7.709, 10.17], [6.134, 4.733, 8.606], [9.126, 5.378, 7.118], [7.634, 10.082, 6.076], [3.843, 5.244, 7.112], [4.096, 1.881, 17.758], [5.564, 7.641, 22.118], [5.562, 10.364, 21.925], [0.471, 2.018, 18.375], [9.063, 7.64, 22.117], [7.315, 5.155, 23.88], [4.599, 6.982, 13.855], [7.318, 3.902, 19.668], [9.066, 10.364, 21.926], [0.312, 2.714, 23.93], [9.063, 3.862, 23.507], [9.063, 5.242, 19.731], [7.68, 2.372, 18.395], [3.812, 5.155, 23.88], [9.061, 2.39, 22.117], [3.86, 8.624, 16.63], [3.812, 7.963, 23.932], [7.313, 2.713, 23.935], [9.169, 10.18, 19.901], [2.33, 2.618, 18.234], [5.993, 1.188, 18.207], [9.064, 9.111, 23.508], [0.314, 7.963, 23.931], [0.314, 10.406, 23.882], [0.2, 6.74, 15.629], [2.216, 6.851, 19.493], [9.091, 0.905, 18.306], [2.308, 8.116, 17.854], [7.217, 6.39, 20.197], [3.224, 8.567, 20.136], [1.211, 0.098, 17.926], [0.312, 5.156, 23.88], [2.064, 3.861, 23.506], [7.001, 7.55, 18.294], [3.884, 6.071, 20.3], [5.357, 8.915, 18.156], [7.313, 10.404, 23.882], [3.866, 0.754, 19.809], [3.87, 6.675, 15.816], [9.065, 5.115, 21.922], [4.733, 3.734, 18.502], [2.064, 10.364, 21.925], [5.564, 5.115, 21.924], [5.564, 2.39, 22.119], [7.36, 1.014, 20.317], [5.564, 3.862, 23.507], [7.313, 6.526, 22.406], [2.365, 5.461, 18.016], [0.436, 2.029, 16.309], [0.338, 6.217, 20.205], [2.064, 2.389, 22.117], [7.511, 9.032, 19.609], [3.813, 2.714, 23.933], [3.813, 1.275, 22.408], [5.575, 5.048, 19.753], [7.314, 7.963, 23.934], [2.062, 5.115, 21.924], [2.064, 9.111, 23.508], [4.381, 2.955, 15.997], [0.255, 8.949, 19.835], [0.312, 6.525, 22.406], [5.564, 9.111, 23.508], [0.312, 1.275, 22.407], [2.063, 7.641, 22.115], [3.813, 10.405, 23.883], [7.959, 8.435, 16.699], [7.248, 0.673, 15.234], [2.019, 10.009, 19.776], [0.387, 1.082, 20.282], [7.312, 1.275, 22.408], [3.813, 6.526, 22.406], [5.736, 10.3, 19.686], [7.778, 3.129, 16.618], [7.248, 2.63, 14.585], [2.445, 8.891, 15.15], [2.341, 4.294, 15.273], [3.82, 4.928, 16.88], [1.502, 0.235, 15.897], [3.691, 3.316, 13.978], [8.886, 5.145, 11.833], [8.819, 6.465, 18.17], [9.717, 3.572, 18.784], [10.237, 0.902, 12.805], [10.192, 8.104, 17.173], [0.003, 9.429, 15.316], [0.324, 4.33, 15.985], [5.585, 6.115, 17.984], [3.519, 0.2, 16.69], [0.937, 7.777, 14.038], [4.776, 4.982, 13.909], [5.467, 8.452, 15.043], [7.508, 9.218, 14.724], [0.713, 5.814, 13.139], [2.072, 1.322, 14.13]]}, "structure_after_r2SCAN": {"cell_angstrom": [10.5, 10.5, 29.0], "elements": "O Si Si O O O Si O O O O Si O Si Si O Si Si O O O Si Si O O O O O O O O O Si O O O Si Si O O O Si O O O O Si O Si O Si O O O O Si O O Si Si O O Si Si O O Si O Si O O O Hf O O Hf O O Hf O O O Hf Hf Hf O O Hf O O Hf O O Hf O O O Hf O O O O O O Hf Hf O O O O O O O O O O O Hf Hf O O O O O O Hf Hf O O Hf O O Hf Hf Hf O O O O Hf O Hf Hf Hf O Bi O O Zr Zr Zr O O O O Bi O Bi O O Zr O O Bi O O", "tags": "1101111001111010111110111011011110010100000000110000011001111100100100001221221122211221221112221111111221112112122212211121221222112222211112211111111111111111111111", "positions_angstrom": [[2.882, 3.516, 11.983], [1.651, 7.961, 9.228], [0.545, 3.571, 8.665], [0.273, 3.128, 11.882], [10.127, 4.358, 9.722], [9.641, 1.649, 10.146], [5.212, 0.414, 11.946], [4.433, 6.752, 5.078], [5.133, 9.379, 5.574], [1.58, 9.39, 12.46], [4.855, 5.479, 9.317], [8.698, 4.93, 10.216], [5.695, 7.372, 12.03], [8.955, 9.348, 6.715], [6.527, 8.489, 11.24], [5.259, 4.156, 5.134], [9.614, 8.268, 11.088], [9.558, 1.838, 11.784], [2.993, 7.345, 12.55], [5.1, 0.85, 10.368], [8.161, 2.203, 12.364], [8.358, 6.497, 7.969], [2.937, 8.776, 11.761], [9.716, 3.916, 14.123], [1.926, 1.159, 11.278], [4.256, 7.725, 7.516], [8.758, 6.391, 9.502], [9.979, 8.002, 12.618], [6.817, 6.023, 7.892], [4.062, 9.799, 12.209], [6.55, 9.938, 12.086], [5.074, 1.621, 12.978], [5.936, 0.002, 9.26], [9.848, 2.943, 7.691], [9.446, 10.3, 7.929], [8.016, 7.945, 11.137], [4.066, 5.213, 5.512], [1.812, 2.762, 11.124], [5.896, 3.523, 7.545], [5.955, 1.586, 5.619], [10.474, 4.151, 5.402], [6.244, 3.152, 5.999], [1.408, 8.662, 7.752], [2.59, 8.597, 5.511], [10.284, 9.016, 5.79], [8.441, 7.936, 7.289], [10.185, 4.576, 12.732], [9.552, 9.771, 10.504], [6.064, 0.06, 6.233], [7.864, 3.404, 5.812], [1.165, 8.214, 6.219], [2.559, 4.74, 5.065], [1.379, 4.453, 7.568], [7.451, 0.541, 9.329], [1.713, 2.908, 9.53], [1.242, 4.994, 6.016], [0.971, 6.608, 6.048], [2.442, 6.556, 9.014], [1.395, 0.491, 12.641], [9.03, 0.314, 9.41], [5.937, 8.934, 9.767], [7.288, 4.257, 9.713], [9.262, 3.897, 6.477], [3.867, 6.323, 8.305], [2.696, 8.806, 10.167], [5.434, 0.229, 7.733], [4.122, 8.143, 5.918], [0.326, 7.682, 10.112], [6.134, 4.733, 8.606], [9.126, 5.378, 7.118], [7.634, 10.082, 6.076], [3.843, 5.244, 7.112], [4.208, 1.53, 17.529], [5.702, 7.125, 21.773], [5.701, 9.848, 21.579], [0.582, 1.59, 18.118], [9.202, 7.125, 21.771], [7.454, 4.639, 23.534], [4.655, 6.68, 13.617], [7.434, 3.452, 19.386], [9.204, 9.848, 21.58], [0.451, 2.198, 23.584], [9.202, 3.346, 23.161], [9.187, 4.804, 19.404], [7.808, 1.903, 18.157], [3.951, 4.639, 23.534], [9.2, 1.874, 21.771], [3.988, 8.324, 16.359], [3.951, 7.447, 23.586], [7.451, 2.197, 23.589], [9.347, 9.68, 19.573], [2.439, 2.175, 18.084], [6.09, 0.778, 17.934], [9.203, 8.595, 23.163], [0.452, 7.447, 23.586], [0.453, 9.89, 23.536], [0.38, 6.425, 15.398], [2.35, 6.465, 19.239], [9.225, 0.444, 18.002], [2.483, 7.839, 17.66], [7.348, 5.951, 19.842], [3.45, 8.143, 19.89], [1.294, -0.319, 17.598], [0.451, 4.64, 23.534], [2.202, 3.345, 23.161], [7.148, 7.095, 17.945], [4.02, 5.627, 19.96], [5.504, 8.479, 17.822], [7.452, 9.888, 23.536], [4.011, 0.316, 19.509], [3.916, 6.401, 15.55], [9.204, 4.599, 21.577], [4.816, 3.361, 18.227], [2.203, 9.848, 21.579], [5.702, 4.599, 21.578], [5.702, 1.874, 21.774], [7.511, 0.516, 19.984], [5.702, 3.346, 23.161], [7.451, 6.01, 22.06], [2.477, 5.134, 17.709], [0.568, 1.726, 16.064], [0.46, 5.74, 19.868], [2.202, 1.874, 21.771], [7.669, 8.567, 19.244], [3.952, 2.198, 23.587], [3.952, 0.759, 22.062], [5.72, 4.619, 19.445], [7.452, 7.447, 23.588], [2.201, 4.599, 21.578], [2.202, 8.595, 23.162], [4.472, 2.65, 15.765], [0.458, 8.464, 19.556], [0.451, 6.009, 22.06], [5.703, 8.596, 23.163], [0.45, 0.759, 22.061], [2.201, 7.126, 21.77], [3.952, 9.889, 23.537], [8.083, 8.013, 16.361], [7.253, 0.383, 15.042], [2.215, 9.541, 19.421], [0.514, 0.581, 19.958], [7.451, 0.76, 22.062], [3.951, 6.01, 22.06], [5.869, 9.83, 19.365], [7.904, 2.767, 16.431], [7.211, 2.37, 14.466], [2.544, 8.611, 14.89], [2.414, 4.009, 15.067], [3.979, 4.633, 16.614], [1.615, -0.073, 15.626], [3.729, 3.051, 13.798], [8.886, 5.001, 11.821], [8.95, 6.004, 17.803], [9.83, 3.12, 18.524], [10.3, 0.74, 12.722], [10.282, 7.776, 16.888], [0.087, 9.127, 15.095], [0.44, 4.049, 15.885], [5.715, 5.678, 17.624], [3.631, -0.118, 16.418], [1.025, 7.523, 13.819], [4.873, 4.699, 13.724], [5.568, 8.139, 14.77], [7.602, 8.96, 14.464], [0.831, 5.651, 12.848], [2.203, 1.098, 13.894]]}, "run_times": ["melt and quench of 2 cells with the learned potential PET-MAD, 64 runs (166 atoms): 2,964 to 5,564 s each on 4 vCPUs (AMD EPYC).", "r²SCAN relaxation, 128 runs (166 atoms): 110 to 725 s each on 16 vCPUs (AMD EPYC, Intel Xeon).", "HSE06 single point, 4 runs (166 atoms): 494 to 808 s each on 16 vCPUs (AMD EPYC, Intel Xeon)."]}